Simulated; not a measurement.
{"formula": "AgCu2F5", "space_group": "Cmcm", "property": "electronic permittivity and Born charges", "method": {"name": "HSE06 perturbation theory, with the ions held, on the structure from r²SCAN, in its magnetic order and averaged over that order's domains", "program": "dft", "known_error": "In our tests of HSE06 on 15 magnetic insulators, beside four in which it gave no value or didn't finish, the electronic permittivity was typically 6% from the measured one, and no crystal's mean error was much over 10%, except in two compounds of Eu, whose values were 20 and 51% too high."}, "notes": ["The indices and the reflectance, at normal incidence, hold well below the gap and above the vibrations, and the polarisability is by Clausius and Mossotti's relation. A single permittivity is a mean over directions, and the single index and the reflectance follow from the mean electronic permittivity. The principal indices are listed lowest first, and the birefringence is their spread.", "Tensors have x along a and y in the plane of a and b, and a Born tensor is that of the atom at its site's listed position, with a row for each direction of the field. An element's sites are numbered in the structure's order.", "The structure's stability wasn't tested in HSE06.", "The remaining notes are on the crystal's structure and ground state.", "r²SCAN can choose the wrong magnetic order, or give one to a crystal that really has none."], "caution": "Some of these results are doubtful; see the notes after them.", "structure": {"cell": {"a": 3.806, "b": 10.816, "c": 9.932}, "sites": [["Ag", "4c", 0.5, 0.0788, 0.25], ["Cu", "8f", 0, 0.1365, 0.567], ["F", "4c", 0, 0.8124, 0.25], ["F", "8f", 0, 0.0717, 0.1093], ["F", "8f", 0, 0.3449, 0.0559]], "relaxed_in": "r²SCAN", "starting_structure": "a calculated one from the Alexandria database"}, "values": {"electronic_permittivity": 2.63, "refractive_index": 1.62, "principal_refractive_indices": [1.553, 1.647, 1.658], "birefringence": 0.105, "reflectance_below_the_gap": 0.056, "electronic_polarisability_Å3_per_formula_unit": 8.57, "electronic_permittivity_tensor": [[2.75, 0, 0], [0, 2.41, 0], [0, 0, 2.71]], "born_charges_e": [{"site": "Ag", "mean": 1.34, "tensor": [[1.59, 0, 0], [0, 1.04, 0], [0, 0, 1.4]]}, {"site": "Cu", "mean": 2.2, "tensor": [[2.38, 0, 0], [0, 1.88, 0.14], [0, 0.26, 2.33]]}, {"site": "F1", "mean": -1.13, "tensor": [[-0.58, 0, 0], [0, -1.01, 0], [0, 0, -1.79]]}, {"site": "F2", "mean": -1.15, "tensor": [[-1.04, 0, 0], [0, -1.0, 0.14], [0, 0.16, -1.4]]}, {"site": "F3", "mean": -1.15, "tensor": [[-1.84, 0, 0], [0, -0.89, -0.17], [0, -0.11, -0.73]]}]}, "ground_state": {"method": "r²SCAN", "program": "dft", "energy_above_hull_meV_per_atom": 38, "magnetic_order": "antiferromagnetic"}, "notes_on_the_results": {"notes": ["Where the gap without exact exchange is narrow or closed, as it is here, HSE06's electronic permittivity can be far off.", "The remaining notes are on the crystal's structure and ground state.", "The crystal's relaxation moved far from the starting structure.", "Without a U, the gap in r²SCAN of a compound with moments on an open d shell can be several times too narrow."]}, "run_times": {"this_property": ["HSE06 single point (32 atoms, 20 k-points, spin-polarised): 76 s on 16 vCPUs (AMD EPYC).", "HSE06 DFPT permittivity and Born charges with their ground state (32 atoms, 20 k-points, further k-points of its own for the field's response, spin-polarised): 23 min on 32 vCPUs (Intel Xeon).", "Together these used 13 vCPU-hours."]}}